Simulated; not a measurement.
{"formula": "Sc2CoSn2", "space_group": "Ibam", "property": "orbital make-up of the electronic states", "method": {"name": "r²SCAN, with Löwdin's projections of the states", "program": "our DFT code", "known_error": "In our tests on 61 crystals, our DFT code and VASP agreed within 0.05 eV on a centre and 1 point on a share nine times in ten, but another choice of orbitals often changes a share by 10 to 60% of itself, and typically moves a centre by 0.1 eV, or by 0.3 for an early metal's d and 0.7 for a metal's p."}, "notes": ["Our DFT code projects the states on free atoms' orbitals, made orthogonal by Löwdin's method, and our own script averages over energy, so counts and shares are approximate.", "A shell's centre is the mean energy of the middle 80% of its filled states, over all its element's atoms, and its marks are the means around their 10% and 90% points. Its count includes its share of the bonds, so a formally empty shell has one too.", "Energies are from the Fermi level, and states are counted down to −12 eV, or −17 for Sc 3d, Sn 5s and Sn 5p. A shell may have gaps between its marks, so its centre is a mean and needn't be a level. Weight in a distant band can pull a mark far out, and the centre too.", "Densities of states are of both spins, and are converged to about 5%, except beside narrow peaks and in dips. Those at the Fermi level are averaged over about 0.1 eV, so beside a steep edge they take in its tail.", "The rest of the states lies in shells that aren't named, such as most elements' outer s, or in no orbital, as between the atoms. Most metals' empty p shells aren't projected on, so their neighbours' counts and shares take in part of that weight.", "The d shell of Sc is wide enough to take in part of the neighbours' states, so its weight in the filled states and at the Fermi level can be too high.", "These states are calculated without spin–orbit coupling, which would split Sn 5p.", "The remaining notes are on the crystal's structure and ground state.", "r²SCAN puts the magnetic metals Cr, Fe and Co too low in energy beside many of their compounds, so one that has been made can seem unstable, most of all where that element is among its competing phases.", "r²SCAN can give a metal moments that are too large, or that the real one lacks, and can choose the wrong order."], "caution": "The crystal's structure or ground state is in some doubt; see the notes after the results.", "structure": {"cell": {"a": 5.957, "b": 12.012, "c": 5.924}, "sites": [["Sc", "8j", 0.2045, 0.1555, 0], ["Co", "4a", 0, 0, 0.25], ["Sn", "8j", 0.1983, 0.4063, 0]], "relaxed_in": "r²SCAN", "starting_structure": "a calculated one from the Alexandria database"}, "values": {"filled_shells": {"Sc 3d": {"electrons_per_atom": 1.8, "centre_eV": -1.71, "lower_mark_eV": -5.2, "upper_mark_eV": -0.3}, "Co 3d": {"electrons_per_atom": 7.9, "centre_eV": -1.96, "lower_mark_eV": -3.3, "upper_mark_eV": -0.8}, "Sn 5s": {"electrons_per_atom": 1.5, "centre_eV": -7.6, "lower_mark_eV": -9.3, "upper_mark_eV": -4.1}, "Sn 5p": {"electrons_per_atom": 3.1, "centre_eV": -2.56, "lower_mark_eV": -5.0, "upper_mark_eV": -0.7}}, "states_at_the_fermi_level_per_eV_per_atom": 0.48, "mean_states_per_eV_per_atom_in_ranges_from_the_fermi_level": {"−1.5 to 0 eV": 0.86, "−0.3 to 0 eV": 0.49, "0 to 0.3 eV": 0.55, "0 to 1.5 eV": 0.66}, "shares_at_the_fermi_level_percent": {"Sc 3d": 50, "Sn 5p": 24, "Co 3d": 18, "Sn 5s": 1, "the rest": 6}, "states_at_the_fermi_level_per_eV_per_atom_of_its_element": {"Sc 3d": 0.6, "Co 3d": 0.44, "Sn 5s": 0.015, "Sn 5p": 0.28}}, "ground_state": {"method": "r²SCAN", "program": "our DFT code", "energy_above_hull_meV_per_atom": 90, "magnetic_order": "antiferromagnetic"}, "notes_on_the_results": {"notes": ["Within 1.5 eV of the Fermi level the density of states, per eV and atom and averaged over about 0.1 eV, is highest (1.39) at −0.80 eV. It stays above half of that from −1.33 to −0.53 eV. Within 1.5 eV of the Fermi level it is lowest (0.46) at −0.30 eV.", "The remaining notes are on the crystal's structure and ground state.", "Another structure of this formula, one built by analogy with a form of Sc₂CoSi₂, in space group C2/m, lies 30 meV per atom below the crystal."]}, "run_times": {"this_property": ["Our DFT code, r²SCAN single point with density of states (20 atoms, 7×7×7 k-mesh, 13×13×13 k-mesh for the density of states, spin-polarised): 13 min on 16 vCPUs (Intel Xeon)."]}}